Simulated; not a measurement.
{"formula": "Y5GeS5", "space_group": "C2/m", "property": "orbital make-up of the electronic states", "method": {"name": "r²SCAN, with Löwdin's projections of the states", "program": "our DFT code", "known_error": "In our tests on 61 crystals, our DFT code and VASP agreed within 0.05 eV on a centre and 1 point on a share nine times in ten, but another choice of orbitals often changes a share by 10 to 60% of itself, and typically moves a centre by 0.1 eV, or by 0.3 for an early metal's d and 0.7 for a metal's p."}, "notes": ["Our DFT code projects the states on free atoms' orbitals, made orthogonal by Löwdin's method, and our own script averages over energy, so counts and shares are approximate.", "A shell's centre is the mean energy of the middle 80% of its filled states, over all its element's atoms, and its marks are the means around their 10% and 90% points. Its count includes its share of the bonds, so a formally empty shell has one too.", "Energies are from the Fermi level, and states are counted down to −17 eV. A shell may have gaps between its marks, so its centre is a mean and needn't be a level. Weight in a distant band can pull a mark far out, and the centre too.", "Densities of states are of both spins, and are converged to about 5%, except beside narrow peaks and in dips. Those at the Fermi level are averaged over about 0.1 eV, so beside a steep edge they take in its tail.", "The rest of the states lies in shells that aren't named, such as most elements' outer s, or in no orbital, as between the atoms. Most metals' empty p shells aren't projected on, so their neighbours' counts and shares take in part of that weight.", "The d shell of Y is wide enough to take in part of the neighbours' states, so its weight in the filled states and at the Fermi level can be too high."], "structure": {"cell": {"a": 12.569, "b": 5.584, "c": 7.932, "beta": 108.38}, "sites": [["Y", "2a", 0, 0, 0], ["Y", "4i", 0.3351, 0, 0.6634], ["Y", "4i", 0.3395, 0, 0.1758], ["Ge", "2b", 0, 0.5, 0], ["S", "2d", 0, 0.5, 0.5], ["S", "4i", 0.1717, 0, 0.3328], ["S", "4i", 0.173, 0, 0.8421]], "relaxed_in": "r²SCAN", "starting_structure": "a calculated one from the Alexandria database"}, "values": {"filled_shells": {"Y 4d": {"electrons_per_atom": 1.9, "centre_eV": null, "lower_mark_eV": null, "upper_mark_eV": -1.1}, "Ge 4s": {"electrons_per_atom": 1.3, "centre_eV": -8.62, "lower_mark_eV": -8.8, "upper_mark_eV": -7.3}, "Ge 4p": {"electrons_per_atom": 3.3, "centre_eV": -2.0, "lower_mark_eV": -3.8, "upper_mark_eV": -1.5}, "S 3p": {"electrons_per_atom": 4.7, "centre_eV": -4.34, "lower_mark_eV": -5.4, "upper_mark_eV": -3.1}}, "states_at_the_fermi_level_per_eV_per_atom": 0.19, "mean_states_per_eV_per_atom_in_ranges_from_the_fermi_level": {"−1.5 to 0 eV": 0.1, "−0.3 to 0 eV": 0.17, "0 to 0.3 eV": 0.22, "0 to 1.5 eV": 0.34}, "shares_at_the_fermi_level_percent": {"Y 4d": 83, "S 3p": 8, "Ge 4p": 4, "the rest": 5}, "states_at_the_fermi_level_per_eV_per_atom_of_its_element": {"Y 4d": 0.34, "Ge 4s": 0.001, "Ge 4p": 0.088, "S 3p": 0.033}}, "ground_state": {"method": "r²SCAN", "program": "our DFT code", "energy_above_hull_meV_per_atom": 0, "magnetic_order": "none"}, "notes_on_the_results": {"notes": ["Part of Y 4d lies far down, among the s bands, which pull its lower mark down to −11.0 eV, and can pull its centre too, which comes out at −4.09 eV, so neither is given as a value.", "Within 1.5 eV of the Fermi level the density of states, per eV and atom and averaged over about 0.1 eV, is highest (0.56) at the upper end of that range. Unaveraged, it is under 0.002, as in a gap or a very light band, from about −1.09 to −0.84 eV."]}, "run_times": {"this_property": ["Our DFT code, r²SCAN single point with density of states (11 atoms, 245 k-points, 1,521-point k-mesh for the density of states): 47 s on 16 vCPUs (AMD EPYC)."]}}